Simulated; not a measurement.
{"formula": "Sr3Rh2Zn2", "space_group": "Pbcm", "property": "electric field gradients and quadrupole couplings", "method": {"name": "r²SCAN", "program": "dft", "known_error": "In our tests on 74 crystals, 83 quadrupole couplings of various elements lay typically 10% from the measured ones, and within 25% four times in five, though small ones can be far off."}, "notes": ["The gradients are for atoms at rest. Vzz is the tensor's principal value of largest size. A coupling is the size of eQVzz/h, for the isotope's tabulated quadrupole moment Q (Stone, IAEA, INDC(NDS)-0833, 2021). A site's number counts its element's sites in the structure's order."], "caution": "Some of these results are doubtful; see the notes after them.", "structure": {"cell": {"a": 6.015, "b": 8.161, "c": 14.112}, "sites": [["Sr", "4d", 0.1303, 0.2466, 0.25], ["Sr", "8e", 0.3557, 0.6034, 0.5959], ["Rh", "8e", 0.1392, 0.5274, 0.0903], ["Zn", "4c", 0.0952, 0.25, 0], ["Zn", "4d", 0.3241, 0.5872, 0.25]], "relaxed_in": "r²SCAN", "starting_structure": "a calculated one from the Alexandria database"}, "values": {"sites": {"Sr1": {"Vzz_1e21_V_per_m2": 6.35, "asymmetry": 0.68, "isotope": "87Sr", "quadrupole_coupling_size_MHz": 46.8, "highest_NQR_line_MHz": 7.5}, "Sr2": {"Vzz_1e21_V_per_m2": 7.67, "asymmetry": 0.77, "isotope": "87Sr", "quadrupole_coupling_size_MHz": 56.6, "highest_NQR_line_MHz": 8.96}, "Rh": {"Vzz_1e21_V_per_m2": -7.53, "asymmetry": 0.77}, "Zn1": {"Vzz_1e21_V_per_m2": -5.67, "asymmetry": 0.45, "Vzz_axis": "at 21° to its shortest bond (to Rh)", "isotope": "67Zn", "quadrupole_coupling_size_MHz": 16.7, "highest_NQR_line_MHz": 4.84}, "Zn2": {"Vzz_1e21_V_per_m2": -9.57, "asymmetry": 0.43, "Vzz_axis": "along c", "isotope": "67Zn", "quadrupole_coupling_size_MHz": 28.2, "highest_NQR_line_MHz": 8.18}}}, "ground_state": {"method": "r²SCAN", "program": "dft", "energy_above_hull_meV_per_atom": 34, "magnetic_order": "none"}, "notes_on_the_results": {"notes": ["At Sr1, Sr2 and Rh, a coarser mesh of k-points may change the gradient by up to a quarter, or by 0.04 × 10²¹ V/m² where it is small."]}, "run_times": {"this_property": ["r²SCAN single point with electric field gradients, 2 runs (28 atoms): 27 s (105 k-points) and 48 s (150 k-points) on 16 vCPUs (Intel Xeon)."]}}